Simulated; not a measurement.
{"formula": "C10H14N8O4S2", "space_group": "P2_1/c", "property": "effective masses", "method": {"name": "r²SCAN+rVV10 without spin–orbit coupling or phonons, as the bare bands' conductivity masses, averaged over each edge's carriers at 300 K", "program": "The DFT code and BoltzTraP2 26.3.1"}, "notes": ["A carrier's mass is the harmonic mean over directions.", "The distance to the next band is the least at one k-point, among the states within 0.1 eV of the edge.", "A density-of-states mass gives the effective density of states at 300 K, and can lie under the conductivity mass where a band isn't parabolic.", "Values are capped at 50 mₑ. A heavier mass is only rough, and the interpolation's noise can make it far too light.", "Coordinates of k are in the reciprocal axes of the conventional cell.", "The remaining notes are on the crystal's structure and ground state.", "In a crystal of molecules, the gap in r²SCAN+rVV10 was typically 35 to 45% narrower than by G₀W₀ in our tests."], "structure": {"cell": {"a": 6.108, "b": 11.164, "c": 10.744, "beta": 93.08}, "sites": [["C", "4e", 0.0303, 0.2206, 0.4942], ["C", "4e", 0.2488, 0.5987, 0.0081], ["C", "4e", 0.3207, 0.0551, 0.1563], ["C", "4e", 0.3888, 0.1596, 0.0785], ["C", "4e", 0.4537, 0.5379, 0.0511], ["H", "4e", 0.0957, 0.7135, 0.2518], ["H", "4e", 0.1479, 0.0076, 0.2939], ["H", "4e", 0.2748, 0.6925, 0.6913], ["H", "4e", 0.3835, 0.2433, 0.1304], ["H", "4e", 0.4209, 0.0169, 0.6326], ["H", "4e", 0.429, 0.1065, 0.4163], ["H", "4e", 0.4495, 0.6417, 0.4546], ["O", "4e", 0.1641, 0.0787, 0.2316], ["O", "4e", 0.4067, 0.5434, 0.6483], ["N", "4e", 0.0445, 0.1614, 0.5999], ["N", "4e", 0.1339, 0.5847, 0.9023], ["N", "4e", 0.151, 0.6839, 0.0765], ["N", "4e", 0.2246, 0.7201, 0.1957], ["S", "4e", 0.2074, 0.1726, 0.9388]], "relaxed_in": "r²SCAN+rVV10", "starting_structure": "a measured one from the Crystallography Open Database"}, "values": {"electron_mass_mₑ": 4.5, "electron_masses_by_direction_mₑ": {"at 5° from the normal to the ab plane": 2.8, "at 5° from a": 5.8, "along b": 7.5}, "electron_density_of_states_mass_mₑ": 3.7, "effective_density_of_conduction_states_at_300_K_per_cm3": 1.8e+20, "conduction_bottom_at": "zone-boundary point k = (0.5, 0, 0)", "distance_to_the_next_conduction_band_eV": 0.0, "hole_mass_mₑ": 6.1, "hole_masses_by_direction_mₑ": {"along a": 2.9, "along b": 7.3, "normal to the ab plane": "over 50"}, "hole_density_of_states_mass_mₑ": 11, "effective_density_of_valence_states_at_300_K_per_cm3": 9e+20, "valence_top_at": "zone-boundary point k = (0.5, 0, 0)", "distance_to_the_next_valence_band_eV": 0.0}, "ground_state": {"method": "r²SCAN+rVV10", "program": "dft", "energy_above_hull_meV_per_atom": 243, "magnetic_order": "none"}, "notes_on_the_results": {"notes": ["Holes, whose edge lies at the zone-boundary point k = (0.5, 0, 0): 2.92 mₑ along a, 7.29 along b and 130 normal to the ab plane, with a harmonic mean of 6.15. Their density-of-states mass, with all bands and valleys, is 10.8 mₑ. At the edge's own wavevector, the next band lies 0.02 eV lower. Among the states within 0.1 eV of the edge, that vertical distance falls to zero.", "The remaining notes are on the crystal's structure and ground state.", "Its volume ends 6% smaller than in the measured structure from which it began. The calculation leaves out thermal and zero-point expansion."], "on_the_method": {"known_error": "We have no test on crystals of molecules or on bands as narrow as its electrons' and holes', whose masses depend strongly on the functional, and whose real carriers often hop as small polarons."}}, "run_times": {"this_property": ["r²SCAN+rVV10 single point with band energies, 6 runs (76 atoms, 16 k-points): from 11 s (bands at 1 k-point) to 3.2 min (bands at 320 k-points) on 16 vCPUs (Intel Xeon), summing to 9.5 min.", "BoltzTraP2, band interpolation and Boltzmann transport (76 atoms, 8 bands, 451 irreducible k-points): 3 s on 4 vCPUs (Intel Xeon).", "Together these used 2.5 vCPU-hours."]}}